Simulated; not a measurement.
{"formula": "Mn7SiO12", "space_group": "I4_1/acd", "property": "the elastic constants, and the bulk, shear and Young's moduli", "method": {"name": "small strains, starting from the crystal as relaxed in r²SCAN", "program": "our DFT code", "run_in": "r²SCAN", "as_run": ["Our DFT code strained the relaxed crystal, in r²SCAN."], "in_general": "The cell is strained slightly along each independent direction, its atoms are relaxed, and the elastic constants are read from the stresses, in the ground state's own method and magnetic order. The moduli are Hill's means for a dense polycrystal at 0 K. They say how a perfect crystal gives at first, and nothing of when it yields or breaks. Our DFT code, VASP or ABINIT gives the forces and stresses, and our own scripts fit the constants to them. Outside our DFT code they also relax the atoms, and they correct VASP's stress for its cutoff."}, "notes": ["Our DFT code strained the relaxed crystal, in r²SCAN."], "values": {"bulk_modulus_in_GPa": 188, "shear_modulus_in_GPa": 70, "Young's_modulus_in_GPa": 187}, "structure": {"origin_choice": 2, "cell": {"a": 9.448, "c": 18.682}, "sites": [["Mn", "8b", 0, 0.25, 0.125], ["Mn", "16c", 0, 0, 0], ["Mn", "16e", 0.0363, 0, 0.25], ["Mn", "16f", 0.2313, 0.4813, 0.125], ["Si", "8a", 0, 0.25, 0.375], ["O", "32g", 0.0773, 0.1335, 0.9252], ["O", "32g", 0.1015, 0.1024, 0.6945], ["O", "32g", 0.1452, 0.0712, 0.0568]], "relaxed_in": "r²SCAN", "starting_structure": "a measured one from the Crystallography Open Database"}, "notes_on_the_results": {"notes": ["Elastic constants in GPa (atoms relaxed under strains of about 1%, x along a and y in the plane of a and b): C₁₁ = 279, C₁₂ = 134, C₁₃ = 140, C₃₃ = 316, C₄₄ = 78.0, C₆₆ = 48.1.", "A polycrystal, by Hill's mean: bulk modulus 188 GPa, shear modulus 70.1 GPa, Young's modulus 187 GPa, Poisson's ratio 0.33."]}, "run_times": {"this_calculation": ["Our DFT code, r²SCAN relaxation in a fixed cell for the elastic constants, 5 runs (80 atoms, 5×5×5 k-mesh, spin-polarised): from 13 min (2 steps) to 89 min (8 steps) on 16 vCPUs, summing to 4.4 h."]}}